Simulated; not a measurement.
{"formula": "LaPdGa3", "space_group": "I-4m2", "property": "optical response and colour of a metal", "method": {"name": "r²SCAN", "program": "dft", "known_error": "In our tests on 21 metals, its reflectance near 633 nm missed the measured one by 4 percentage points in the median, but by 19 to 28 in copper, TiN and AuAl₂, and in an earlier test by 38 in VN."}, "notes": ["The spectrum is that of independent particles, without local fields or spin–orbit coupling. The free electrons' damping isn't calculated, but taken as 0.1 eV. The transitions between bands are smeared by 0.1 eV, and their lifetimes, which would smooth peaks and dips, are left out.", "A reflectance is a flat surface's at normal incidence, and the colour is that of its mirror reflection in daylight. They and ε are means over polarisations. The film is free-standing and has that mean ε, and the sunlight is AM1.5G. The sphere is far smaller than the wavelength, and a value for a range is a mean over photon energy.", "r²SCAN misplaces the f levels of La, so the transitions from or to them are unreliable.", "The lowest plasmon is taken as the first energy at which ε₁ rises through zero with an ε₂ under 2, or under 5 if that zero is sharp. The strongest peak of energy loss can lie far higher. Over 8 eV ε₁ often grazes zero, so the plasmon can be many eV wide, and another zero could have counted. Its energy hasn't been tested against measurement."], "structure": {"cell": {"a": 4.304, "c": 10.622}, "sites": [["La", "2a", 0, 0, 0], ["Pd", "2c", 0, 0.5, 0.25], ["Ga", "2d", 0, 0.5, 0.75], ["Ga", "4e", 0, 0, 0.3813]], "relaxed_in": "r²SCAN", "starting_structure": "a calculated one from the Materials Project"}, "values": {"unscreened_plasma_energy_of_free_electrons_eV": 4.9, "least_unscreened_plasma_energy_over_polarisations_eV": 4.71, "polarisation_of_plasmon_and_onset": "along c", "lowest_plasmon_eV": 13.38, "interband_onset_eV": null, "reflectance_percent": {"450 nm": 53, "550 nm": 51, "633 nm": 52, "650 nm": 52}, "permittivity_at_633_nm": {"ε1": 0.38, "ε2": 18}, "interband_ε2": {"0.5 eV": 41, "0.75 eV": 38, "1 eV": 27, "1.25 eV": 20, "1.5 eV": 20, "2 eV": 18, "3 eV": 11, "5 eV": 8.7}, "colour_CIELAB": {"L*": 77, "a*": 0, "b*": -2, "C*": 2}, "sunlight_absorbed_by_an_opaque_piece_percent": 42, "daylight_through_a_10_nm_film_percent": 25, "width_of_hyperbolic_range_eV": 0.0, "absorption_of_a_small_sphere_in_water_um2_per_um3": {"400 to 700 nm": 17, "700 to 1350 nm": 6.4}, "mean_interband_ε2_from_800_to_2500_nm": 29}, "ground_state": {"method": "r²SCAN", "program": "dft", "energy_above_hull_meV_per_atom": 47, "magnetic_order": "none"}, "notes_on_the_results": {"notes": ["The free electrons' plasma energy is 4.90 eV (4.7 across c and 5.3 along c). The plasmon is given for light polarised along c, where the crystal conducts best. That polarisation's ε₁ first rises through zero at 2.70 eV, but with an ε₂ of 11 that is too damped to count as a plasmon. The lowest zero that is sharp, or has little loss, is the plasmon at 13.38 eV.", "Up to 8 eV, the mean ε₂ of the transitions between bands has a local peak of 42 at 0.6 eV. For light polarised along c, the ε₂ of the transitions between bands is already over 1 at 0.3 eV, the lowest energy that is looked at, so no onset is given. A clear window, in which it stays under 1 just above the plasmon, is looked for only where the plasmon lies under 5 eV.", "At 633 nm, by axis, ε is 1.0 + 19i across c and −0.90 + 16i along c.", "The absorption of a small sphere of it in water has no strong, clear peak between 0.5 and 5 eV, but rises to 59 μm² per μm³ by 5 eV. The sphere's plasmon needs ε₁ near −3.5 and a small ε₂.", "From 2.71 eV to 3.50 eV, ε₁ is negative for one polarisation and positive for another, and that is the widest of several such stretches. But to count as hyperbolic it has to be larger in size than ε₂ in both, and no such range is 0.05 eV wide. Within that stretch it comes nearest at 3.24 eV, where ε is −2.4 + 10i across c and 2.1 + 10i along c.", "The remaining notes are on the crystal's structure and ground state.", "The crystal lies 47 meV per atom above another structure of this formula, one built by analogy in space group Cmcm."]}, "run_times": {"this_property": ["r²SCAN single point with independent-particle optics (5 atoms, 576 k-points, 81 bands, k·p interpolation between the k-points): 58 s on 4 vCPUs (Intel Xeon)."]}}